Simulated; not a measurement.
{"formula": "Sm2Co7B3", "space_group": "P6/mmm", "property": "magnetic ground state among collinear orders", "method": {"name": "r²SCAN", "program": "our DFT code", "known_error": "On metals of V to Ni other than oxides and halides in our tests, it told rightly whether a magnet has a net moment or is an antiferromagnet in 82 of 96, made strong magnets' net moments 14% too large on average, and gave moments to 13 of 22 that have no magnetic order. Its competing phases and elements may have used any of our builds. Put on one zero, their energies agreed within 0.13 meV per atom in nine of ten, but about one magnetic run in fifty ended in another state."}, "notes": ["The moments are spins alone, and a site's is that within a sphere whose radius is about 0.4 of its atom's shortest bond.", "A label such as Sm1 counts that element's sites, in the structure's order.", "Moments that are too large can reverse the polarisation's sign, as they do in iron.", "Sm is calculated as trivalent, with its 4f electrons held in the core, so their moment and levels are left out. Its PAW file is pslibrary's, regenerated with an added f projector that was set by agreement with VASP.", "r²SCAN puts the magnetic metals Cr, Fe and Co too low in energy beside many of their compounds, so one that has been made can seem unstable, most of all where that element is among its competing phases.", "In our tests r²SCAN made most magnetic metals' net moments too large, a few by over half. A weak moment can be several times too large, and even a large one may not be real."], "caution": "Some of these results are doubtful; see the notes after them.", "structure": {"cell": {"a": 5.085, "c": 12.598}, "sites": [["Sm", "1a", 0, 0, 0], ["Sm", "1b", 0, 0, 0.5], ["Sm", "2e", 0, 0, 0.2637], ["Co", "2c", "1/3", "2/3", 0], ["Co", "6i", 0.5, 0, 0.154], ["Co", "6i", 0.5, 0, 0.3853], ["B", "2d", "1/3", "2/3", 0.5], ["B", "4h", "1/3", "2/3", 0.2709]], "relaxed_in": "r²SCAN", "starting_structure": "a calculated one from the Materials Project"}, "values": {"magnetic_order_without_4f_moments": "ferromagnetic", "kind_of_order_is_decided_in_this_method": true, "net_moment_without_4f_moments_μB_per_formula_unit": 5.54, "magnetisation_without_4f_moments_T": 0.46, "site_moments_without_4f_moments_μB": {"Sm1": -0.24, "Sm3": -0.13, "Co1": 1.96, "Co2": 1.34, "Co3": 0.2, "B2": -0.04}, "list_of_orders": [{"order": "parallel spins with another filling of the orbitals", "energy_meV_per_magnetic_atom": -6.5}, {"order": "parallel spins", "energy_meV_per_magnetic_atom": 0}, {"order": "spins opposed in none of the Co1–Co2 pairs at 2.43 Å and all of the Co2–Co2 pairs at 8.72 Å", "energy_meV_per_magnetic_atom": 5.7}, {"order": "spins opposed in all of the Co1–Co2 pairs at 2.43 Å and none of the Co2–Co2 pairs at 8.72 Å (1.2 μB on Co)", "energy_meV_per_magnetic_atom": 220}]}, "ground_state": {"method": "r²SCAN", "program": "our DFT code", "energy_above_hull_meV_per_atom": 56}, "notes_on_the_results": {"notes": ["By their coarse meshes of k-points, the list's energies can be several meV off.", "The polarisation is averaged over about 0.1 eV, and is negative since it favours the minority spin.", "This is the lowest state found from 15 collinear starts. The list's distances and energies, per magnetic atom, are from rougher runs with fewer k-points, on the structure relaxed from parallel spins. With the two compared states relaxed and with the full k-points, the best other state lies 5.3 meV per magnetic atom higher. The list leaves out further states, from +48 up. The atoms that count as magnetic here are 4/7 of the Co."]}}